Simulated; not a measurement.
{"formula": "WTe2", "space_group": "P2_1/m", "property": "relaxed structure and formation energy", "method": {"name": "r²SCAN+rVV10", "program": "our DFT code", "known_error": "On layered crystals in our tests, it missed measured formation enthalpies by 0.08 eV per atom and volumes by 1.9% on average. Its competing phases and elements may have used any of our builds. Put on one zero, their energies agreed within 0.13 meV per atom in nine of ten, but about one magnetic run in fifty ended in another state."}, "notes": ["The values with spin–orbit coupling rest on a further run, with no atom moved. All the others leave it out. In our tests on six compounds, our DFT code and VASP differed by 0.01 eV per atom on average in the coupling's effect on the formation energy.", "The hull is built from a list of measured and predicted phases of these elements, in the same method. Most of those were relaxed by a learned potential and then loosely by DFT, which in a few left the potential's cell as it was.", "In our tests the cohesive energies of 22 transition metals missed by 0.4 eV per atom on average, and a compound carries its elements' errors in proportion.", "A label such as W1 counts that element's sites, in the structure's order.", "The formation energy is relative to bcc W and trigonal Te."], "caution": "Some of these results are doubtful; see the notes after them.", "structure": {"cell": {"a": 6.277, "b": 3.5, "c": 14.393, "beta": 91.55}, "sites": [["W", "2e", 0.1781, 0.25, 0.0075], ["W", "2e", 0.6772, 0.25, 0.4927], ["Te", "2e", 0.0673, 0.25, 0.3988], ["Te", "2e", 0.4287, 0.25, 0.6445], ["Te", "2e", 0.5804, 0.25, 0.1011], ["Te", "2e", 0.9118, 0.25, 0.8555]], "relaxed_in": "r²SCAN+rVV10", "before_relaxation": {"source": "a calculated one from the Alexandria database", "space_group": "P2_1/m", "cell": {"a": 6.323, "b": 3.502, "c": 15.3, "beta": 91.47}, "sites": [["W", "2e", 0.1785, 0.25, 0.007], ["W", "2e", 0.6776, 0.25, 0.493], ["Te", "2e", 0.066, 0.25, 0.4036], ["Te", "2e", 0.4292, 0.25, 0.6372], ["Te", "2e", 0.5781, 0.25, 0.0964], ["Te", "2e", 0.9125, 0.25, 0.8628]]}}, "values": {"formation_energy_eV_per_atom": -0.115, "energy_above_hull_meV_per_atom": 0, "cohesive_energy_eV_per_atom": 4.58, "band_gap_eV": 0.0, "states_at_fermi_level_per_eV_per_atom": 0.13, "unenhanced_sommerfeld_coefficient_mJ_per_K2_per_mol_of_atoms": 0.31, "density_g_per_cm3": 9.23, "volume_Å3_per_atom": 26.34, "magnetic_order": "none", "formation_energy_with_spin_orbit_eV_per_atom": -0.097, "band_gap_with_spin_orbit_eV": 0.0, "states_at_fermi_level_with_spin_orbit_per_eV_per_atom": 0.13, "dimensions_of_bonding": 2, "is_polar": false, "nearest_neighbours_Å": {"W–Te": 2.71}, "neighbours": {"W1": "6 Te at 2.71 to 2.83 Å and 4 W (2 at 2.84 and 2 at 3.50 Å) [WTe₆ octahedron, angles 77 to 117°]", "W2": "6 Te at 2.71 to 2.83 Å and 4 W (2 at 2.84 and 2 at 3.50 Å) [WTe₆ octahedron, angles 77 to 117°]", "Te1": "3 W (2 at 2.82 and 1 at 2.83 Å)", "Te2": "3 W (2 at 2.71 and 1 at 2.72 Å)", "Te3": "3 W (2 at 2.82 and 1 at 2.83 Å)", "Te4": "3 W (2 at 2.71 and 1 at 2.72 Å)"}, "lowest_mixture_of_other_formulas": [{"formula": "W3Te4", "space_group": "R-3", "share_of_atoms": 0.778, "formation_energy_eV_per_atom": -0.055, "structure_is_by_analogy": true}, {"formula": "Te", "share_of_atoms": 0.222}], "energy_above_that_mixture_meV_per_atom": -72}, "measured": ["Measured on Te2W (Pmn21): band gap 0.07 eV (nanostructure, 1 layer, micro-focus laser ARPES at 30-40 K).", "Measured on WTe2 (1T', 6-layer polytype): band gap 0.06 eV (quantum spin Hall monolayer on bilayer graphene/6H-SiC, ARPES).", "Measured on WTe2 (1T' monolayer, Pmn21): band gap 0.06 eV (monolayer, film, ARPES).", "Measured on WTe2 (Pmn21): density 9.43 g/cm³.", "Measured on WTe2 (orthorhombic, Pmn21): density 9.43 g/cm³ (298 K).", "Measured on WTe2 (Pmn21): formation enthalpy -38 kJ/mol, or -0.131 eV/atom (single crystal, 298.15 K, fluorine combustion calorimetry).", "Measured on WTe2 (Pmn21): formation enthalpy -38 kJ/mol (single crystal, 298.15 K, fluorine combustion calorimetry)."], "notes_on_the_results": {"notes": ["DFT reaches this structure both by itself and after a learned potential has taken the relaxation's first steps. No distortion of lower symmetry was looked for, except any that an order of spins or orbitals brings, so the crystal may be unstable against one.", "The states at the Fermi level are averaged over about 0.1 eV. Its bands overlap so little that this average may be what gives it most of them, so they and the Sommerfeld coefficient are only rough.", "Through its 6 Te, each W shares edges with 6 W.", "The strongest bonds, judged by their lengths, form layers, and the shortest contact between those is Te–Te at 4.06 Å.", "Another structure of this formula, one from the Materials Project in space group Pmn2_1, is level with the crystal, and has nearly the same volume.", "The relaxed crystal is itself among the listed phases, one built by analogy with a form of MoTe₂.", "No lower state came from starting with parallel spins.", "It has no gap, as the valence and conduction bands overlap, by at least 0.14 eV.", "With spin–orbit coupling it has no gap, as the valence and conduction bands overlap by at least 0.10 eV. Without it there is none, as they overlap by at least 0.14 eV. The two overlaps come from different k-points, so a change in them needn't all be the coupling's.", "Its bands, in r²SCAN+rVV10, touch or overlap only slightly, and that functional can close a real gap."]}, "run_times": {"relaxation_and_ground_state": ["The learned potential PET-MAD, first guess at the structure, which DFT may not use (12 atoms): 14 s on 4 vCPUs (AMD EPYC).", "Our DFT code, r²SCAN+rVV10 single point, 2 runs (12 atoms, 30 k-points, spin-polarised): 18 s each on 4 vCPUs (AMD EPYC).", "Our DFT code, r²SCAN+rVV10 single point, 7 runs (12 atoms): from 6 s (100 k-points, light settings) to 12 s (100 k-points, spin-polarised, light settings) on 16 vCPUs (AMD EPYC), summing to 61 s.", "Our DFT code, r²SCAN+rVV10 relaxation, 8 runs (12 atoms): from 9 s (30 k-points, 4 steps) to 41 s (288 k-points, 10 steps) on 16 vCPUs (AMD EPYC), summing to 3.0 min.", "Our DFT code, r²SCAN+rVV10 single point with band energies, 3 runs (12 atoms, 144 k-points): from 10 s (bands at 24 k-points) to 26 s (bands at 212 k-points) on 16 vCPUs (AMD EPYC), summing to 49 s.", "Our DFT code, r²SCAN+rVV10 single point with density of states (12 atoms, 70 k-points, 560-point k-mesh for the density of states): 27 s on 16 vCPUs (AMD EPYC).", "Our DFT code, r²SCAN+rVV10+SOC single point with density of states (12 atoms, 70 k-points, 560-point k-mesh for the density of states): 5.1 min on 16 vCPUs (AMD EPYC).", "Our DFT code, r²SCAN+rVV10+SOC single point with band energies (12 atoms, 70 k-points, bands at 15 k-points): 23 s on 16 vCPUs (AMD EPYC).", "Together these used 2.9 vCPU-hours."]}}